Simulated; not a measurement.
{"property": "core-level binding energies and their shifts (XPS)", "surface": "hydroxylated bixbyite In₂O₃(111), with 3.4 bridging OH per nm²", "species": "AcOH (acetic acid), after a reaction on the surface. It is split into C2H3O2 (bonded to the surface's In) and H (bonded to the surface's O). Within the adsorbate 1 O–H bond opened.", "structure_from": "r²SCAN+rVV10 in our DFT code relaxed it, after a search with a learned potential. That search was for the whole adsorbate and met this product on the way, so other products may lie lower, and the barrier to it wasn't calculated. In that functional it lies at -1.94 eV from the clean slab and the free adsorbate.", "series": ["Core levels of the products of the adsorption of AcOH on hydroxylated crystalline oxides, changing the oxide", "Core levels of the products of the adsorption of AcOH on bixbyite In₂O₃(111), changing how the surface is ended"], "slab": "The slab was cut from the bulk crystal, with 3 trilayers, of which the lowest is held. Water was split on it, at places that were sought with the learned potential PET-MAD and ranked in r²SCAN+rVV10. Its back has the same ending, which is held too. Here its cell has 16 H, 80 O, 48 In and 2 C in all, on 1.78 nm², which makes 0.56 of the added species per nm².", "definition": "A binding energy is the energy that takes one electron out of that atom's core shell, with the other electrons relaxed and the nuclei held, as in the main line of an X-ray photoelectron spectrum (XPS). It counts from the clean face's vacuum level, with the substrate's own lines held where they are on the clean face, as spectra are aligned in practice. A measured spectrum counts from the sample's Fermi level, and so lies several eV lower, so it's the distances between the lines here, the substrate's included, that compare with one. A shift is this line less the other, so that a positive one is a higher binding energy. Its initial-state part is the change in the depth of the shell's Kohn–Sham level without a hole, and its final-state part is the rest, which is negative where the hole is better screened. Satellites, multiplets and vibrations are left out.", "method": "Plane-wave PAW DFT in VASP 6.6.1, in r²SCAN, HSE06 and PBEsol, all on that one structure, with a cutoff of 450 eV, real-space projectors, Gaussian smearing of 0.05 eV, the Γ point, and the Coulomb kernel cut off across the vacuum. The PAW files are H, O, In_d and C. Each energy is the difference of two self-consistent total energies, with and without the hole (ΔSCF). The hole is spherical and has no spin, and the rest of the core is frozen. The runs have no spin. The electron leaves the slab. Our own classical correction turns the thin slab, with a hole in every cell, into a thick solid with one hole. It treats the hole as a charge in a layered dielectric (after Komsa and Pasquarello, Phys. Rev. Lett. 110, 095505, 2013), whose permittivity is the slab's own answer to a field in r²SCAN. With a hole the bands' fillings are held, with few or no empty bands, so VASP's warnings of too few bands and of their order are expected. The energy is minimised until a step gains under 3 meV, or for at most 16 steps (twice, if those still gain over 30), in PBEsol from the ground state's orbitals, and then in each other functional from the last one's. That aims at the state which grows out of the ground state, though where the hole pulls an empty level down, electrons can drift into it. Charges are Bader's, from critic2, and count the hole's own. They're only a rough guide to a shift, since a hole makes its atom's basin swell, and the border between two atoms of one element moves easily. So a species' gain of Bader electrons overstates what the hole draws from the slab, most of all where its atom is bonded to the surface. A bond here is a distance within about 0.4 Å of the sum of two covalent radii.", "scale": "The calculation gives only differences, so each functional is made to match one measured line of each element, which no shift depends on: O 1s at 539.9 eV in H2O gas (as given by Ozaki et al., 2016); C 1s at 290.84 eV in CH4 gas (as given by Wang and Chong, 2025); In 3d5/2 at 443.9 eV from the Fermi level in indium (as given by the X-Ray Data Booklet), with HSE06 made to match r²SCAN on InMe3 gas instead. ", "known_errors": "Our lab check was on OH, water and small molecules on oxides, half of them on TiO₂. r²SCAN missed 14 measured shifts between two lines of one element in one sample by 0.30 eV on average, or 11% of their mean size (HSE06 by 0.31 eV and PBEsol by 0.29 eV), and by 1.1 at most, and had the right sign in 14 of the 14 of 0.2 eV or more. It missed 4 distances between lines of unlike elements by 0.34 eV on average, or 0.16% (HSE06 by 0.26 eV and PBEsol by 0.53 eV), and by 0.5 at most. That met our own marks. The scale of In is set in a metallic crystal, and carries over to other materials less well. On such scales r²SCAN's binding energies of gases were off from measurements by -0.1 to +0.1 eV for Sn, -1.2 to -0.3 eV for Ti, -1.1 to -0.3 eV for Cr, +0.3 to +0.4 eV for Fe and +0.2 to +0.9 eV for Co (at most 0.3%), and no other element was tested. A distance between such a line and another element's has that error too, and shifts between like compounds should be surer. On the molecules by which we chose the PAW files, r²SCAN's shifts differed on average from those of all-electron PySCF, whose whole core relaxes, by 0.03 eV for O (2%; 8 molecules; 0.05 eV in the final-state part alone), 0.05 eV for C (1%; 10 molecules; 0.03 eV in the final-state part alone) and 0.04 eV for In (2%; 3 molecules; 0.08 eV in the final-state part alone). In tests on a few insulators and semiconductors, a line moved by 0.03 eV on average and 0.16 at most with the holes twice as far apart, at the same coverage (21 holes, in PBEsol); by 0.03 eV on average and 0.10 at most with a thicker slab (9 holes, in PBEsol); by 0.01 eV on average and 0.08 at most with a finer k-mesh (15 holes, in PBEsol); by 0.03 eV on average and 0.13 at most with a cutoff of 600 eV and exact projectors (9 holes, in r²SCAN). Between our thin slabs of one compound, the distance of the substrate's own lines from each other varies by up to about 0.4 eV (0.7 in SrTiO₃). No shift of a surface species from a free molecule was checked against measurements, and such a one also has the error of the face's vacuum level. The lines are for this coverage, and include the field of the species in the other cells. In three PBEsol tests outside metals, a quarter of the coverage moved a line by 0.14 to 0.37 eV, or 14 to 27% of the species' change to the vacuum level. A line also depends on its structure: bonds 0.02 Å shorter moved one molecule's Hf 4f by 0.22 eV.", "substrate": {"about": "Its own lines are of a hole on one atom near the clean slab's middle, which is only 4 Å under its outermost atoms, moved by their initial-state shifts to the mean of that element's atoms there.", "binding_energy_eV": {"In 3d5/2": {"r²SCAN": 448.24, "HSE06": 448.26, "PBEsol": 448.19}, "O 1s": {"r²SCAN": 533.87, "HSE06": 533.83, "PBEsol": 534.06}}, "standard_deviation_of_those_atoms'_levels_in_r²SCAN_eV": {"In": 0.26, "O": 0.22}, "electronic_permittivity_in_the_slab's_middle_in_r²SCAN": 4.3, "change_of_the_vacuum_level_from_the_clean_face's_in_r²SCAN_eV": -0.06}, "lines": [{"line": "O 1s", "atom": "O1", "which_is": "O in C2H3O2, bonded to C, and to In of the surface", "atoms_like_it_with_itself": 1, "bond_lengths_ang": {"C": [1.25], "surface In": [2.33]}, "height_over_the_clean_face's_outermost_heavy_atom_ang": 0.2, "binding_energy_eV": {"r²SCAN": 536.17, "HSE06": 536.11, "PBEsol": 536.17}, "shifts": [{"from": "the substrate's own line", "eV": {"r²SCAN": 2.3, "HSE06": 2.29, "PBEsol": 2.11}, "initial-state_part_in_r²SCAN_eV": 0.91, "final-state_part_in_r²SCAN_eV": 1.39}, {"from": "free AcOH's O bonded to C", "eV": {"r²SCAN": -2.02, "HSE06": -2.08, "PBEsol": -2.09}, "initial-state_part_in_r²SCAN_eV": -0.14, "final-state_part_in_r²SCAN_eV": -1.88}], "in_r²SCAN": {"bader_charge_without_and_with_the_hole_e": [-1.28, -0.74], "species'_gain_of_bader_electrons_with_the_hole": 0.18, "correction_for_the_hole's_images_already_included_eV": 1.92}}, {"line": "O 1s", "atom": "O2", "which_is": "O in C2H3O2, bonded to C, and to In of the surface", "atoms_like_it_with_itself": 1, "bond_lengths_ang": {"C": [1.28], "surface In": [2.21]}, "hydrogen_bonds": ["accepted from O, 2.10 Å from the H"], "height_over_the_clean_face's_outermost_heavy_atom_ang": 0.5, "binding_energy_eV": {"r²SCAN": 536.38, "HSE06": 536.34, "PBEsol": 536.41}, "shifts": [{"from": "the substrate's own line", "eV": {"r²SCAN": 2.51, "HSE06": 2.52, "PBEsol": 2.35}, "initial-state_part_in_r²SCAN_eV": 1.28, "final-state_part_in_r²SCAN_eV": 1.23}, {"from": "free AcOH's O bonded to C", "eV": {"r²SCAN": -1.8, "HSE06": -1.85, "PBEsol": -1.85}, "initial-state_part_in_r²SCAN_eV": 0.23, "final-state_part_in_r²SCAN_eV": -2.03}], "in_r²SCAN": {"bader_charge_without_and_with_the_hole_e": [-1.26, -0.74], "species'_gain_of_bader_electrons_with_the_hole": 0.22, "correction_for_the_hole's_images_already_included_eV": 1.92}}, {"line": "C 1s", "atom": "C3", "which_is": "C in C2H3O2, bonded to 2 O and C", "atoms_like_it_with_itself": 1, "bond_lengths_ang": {"O": [1.25, 1.28], "C": [1.51]}, "height_over_the_clean_face's_outermost_heavy_atom_ang": 0.9, "doubt": "Its energy was slow to settle, probably as electrons drifted into a level that the hole pulls down. So every functional's value may include some or all of that transfer, and a measured line may be split, or lie higher. ", "binding_energy_eV": {"r²SCAN": 293.05, "HSE06": 293.35, "PBEsol": 292.87}, "shifts": [{"from": "free AcOH's C bonded to 2 O and C", "eV": {"r²SCAN": -2.21, "HSE06": -2.13, "PBEsol": -2.29}, "initial-state_part_in_r²SCAN_eV": -0.2, "final-state_part_in_r²SCAN_eV": -2.01}], "in_r²SCAN": {"bader_charge_without_and_with_the_hole_e": [1.67, 0.46], "species'_gain_of_bader_electrons_with_the_hole": 0.31, "correction_for_the_hole's_images_already_included_eV": 1.92}}, {"line": "C 1s", "atom": "C4", "which_is": "C in C2H3O2, bonded to 3 H and C", "atoms_like_it_with_itself": 1, "bond_lengths_ang": {"H": [1.09, 1.09, 1.09], "C": [1.51]}, "height_over_the_clean_face's_outermost_heavy_atom_ang": 2.4, "binding_energy_eV": {"r²SCAN": 290.01, "HSE06": 290.05, "PBEsol": 289.96}, "shifts": [{"from": "free AcOH's C bonded to 3 H and C", "eV": {"r²SCAN": -1.57, "HSE06": -1.56, "PBEsol": -1.6}, "initial-state_part_in_r²SCAN_eV": -0.36, "final-state_part_in_r²SCAN_eV": -1.21}], "in_r²SCAN": {"bader_charge_without_and_with_the_hole_e": [0.05, -1.08], "species'_gain_of_bader_electrons_with_the_hole": 0.14, "correction_for_the_hole's_images_already_included_eV": 2.17}}, {"line": "In 3d5/2", "atom": "In5", "which_is": "surface In bonded to 5 O, and to O of the species", "atoms_like_it_with_itself": 2, "bond_lengths_ang": {"O": [2.1, 2.11, 2.19, 2.26, 2.28], "species O": [2.33]}, "height_over_the_clean_face's_outermost_heavy_atom_ang": -1.7, "binding_energy_eV": {"r²SCAN": 448.59, "HSE06": 448.61, "PBEsol": 448.51}, "shifts": [{"from": "the substrate's own line", "eV": {"r²SCAN": 0.35, "HSE06": 0.35, "PBEsol": 0.32}, "initial-state_part_in_r²SCAN_eV": 0.26, "final-state_part_in_r²SCAN_eV": 0.09}], "in_r²SCAN": {"bader_charge_without_and_with_the_hole_e": [1.94, 2.37], "range_of_the_like_atoms'_initial-state_shifts_from_this_one_eV": [0.0, 0.29], "correction_for_the_hole's_images_already_included_eV": 1.7}}, {"line": "O 1s", "atom": "O6", "which_is": "surface O bonded to H and 3 In", "atoms_like_it_with_itself": 1, "bond_lengths_ang": {"H": [0.97], "In": [2.25, 2.27, 2.31]}, "height_over_the_clean_face's_outermost_heavy_atom_ang": -0.8, "binding_energy_eV": {"r²SCAN": 536.58, "HSE06": 536.55, "PBEsol": 536.54}, "shifts": [{"from": "the substrate's own line", "eV": {"r²SCAN": 2.71, "HSE06": 2.72, "PBEsol": 2.49}, "initial-state_part_in_r²SCAN_eV": 1.7, "final-state_part_in_r²SCAN_eV": 1.01}], "in_r²SCAN": {"bader_charge_without_and_with_the_hole_e": [-1.31, -0.86], "correction_for_the_hole's_images_already_included_eV": 1.76}}], "agreement_of_the_functionals": {"shifts_whose_sign_they_agree_on": 8, "shifts_whose_sign_they_disagree_on": 0, "their_mean_span": "0.12 eV, or 6% of the shifts' mean size"}, "clean_face's_top_atoms'_binding_energies_in_r²SCAN_eV": ["O bonded to H and 2 In, 0.0 Å deep: 535.39", "In bonded to 6 O, 1.2 Å deep: 448.66", "O bonded to H and 3 In, 0.3 Å deep: 536.43", "O bonded to 3 In, 0.8 Å deep: 533.67", "In bonded to 5 O, 1.3 Å deep: 448.44", "O bonded to 4 In, 2.2 Å deep: 533.57", "O bonded to 4 In, 1.9 Å deep: 534.00", "In bonded to 5 O, 1.7 Å deep: 448.78"], "structure": {"about": "In Å, with z along the outward normal. The atoms with lines are numbered, and the rest of the species and the slab's nearest atoms follow.", "cell_ang": [[14.324, 0.0, 0.0], [-7.162, 12.405, 0.0], [0.0, 0.0, 23.0]], "atoms": ["O1 0.00 0.00 0.00", "O2 -1.45 1.70 0.25", "C3 -0.77 0.71 0.69", "C4 -0.93 0.38 2.15", "In5 -0.23 -1.33 -1.90", "O6 -1.62 4.28 -1.06", "H 0.00 0.00 2.56", "H -1.68 -0.41 2.22", "H -1.28 1.24 2.72", "H -1.67 4.21 -0.10", "O 1.67 -0.50 -2.23", "H -3.42 0.98 0.31", "O -1.90 -2.38 -1.15", "O -1.84 0.11 -2.28", "In -1.58 2.14 -1.91", "In 0.44 4.99 -1.66", "O -0.17 -1.20 -4.15", "In -3.65 4.92 -1.87", "O 0.38 -3.47 -2.41", "O 0.49 2.80 -2.10", "O -3.66 2.78 -2.35", "O -4.14 0.57 -0.19", "O -3.36 6.76 -0.91", "H 1.96 -2.35 0.54", "O -0.16 5.01 -3.77", "O 0.05 7.05 -1.05", "In -1.56 -4.36 -1.82", "In -1.94 -0.09 -4.48", "O -3.13 4.94 -3.97", "In 0.13 -3.29 -4.60", "In -3.57 -1.12 -1.63", "In 2.22 1.60 -1.97", "O 2.44 -2.70 -0.22"]}, "run_times": ["the ground state of a slab in VASP, in PBEsol and then r²SCAN and then HSE06, with its answer to a field (146 atoms): 4,063 s on 16 vCPUs (AMD EPYC).", "a core hole of a slab in VASP, in PBEsol and then r²SCAN and then HSE06, 6 runs (146 atoms): 2,279 to 4,134 s each on 16 vCPUs (AMD EPYC, Intel Xeon)."]}